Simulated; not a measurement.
{"formula": "MgGa2O4", "space_group": "Fd-3m", "property": "surface energy and band edges", "of": {"face": "(1 1 0)", "termination": "half a plane of Ga, with O at 0.13 Å beneath it as cut"}, "method": {"name": "r²SCAN on a slab, with HSE06 for the band edges that are marked so", "program": "dft", "known_error": "In our tests on ten faces, ionisation energies were on average 0.4 eV off in HSE06 and 0.8 in r²SCAN, and up to 1.1 and 1.7 too low (MgO), and seven faces' affinities 0.3 and 0.4 eV off on average, and up to 0.9 and 1.2; the surface energy is untested."}, "notes": ["The band edges are the crystal's own, and leave out the face's states in the gap.", "The cut leaves half of one plane on each side, and a face that ends in a whole plane can have very different values.", "The cut breaks 12.2 Ga–O (2.00 Å) and 8.1 Mg–O (1.97 Å) bonds per nm², for the two new faces together.", "The slab is bare and stoichiometric. A learned potential (PET-OMat) chose its cut and starting positions, from which r²SCAN relaxed it, with its middle held. A reconstruction may have been missed.", "The remaining notes are on the crystal's structure and ground state.", "The gap in r²SCAN is typically 20 to 30% too narrow, by our tests."], "caution": "Some of these results are doubtful; see the notes after them.", "values": {"surface_energy_J_per_m2": 1.7, "ionisation_energy_eV": 7.06, "electron_affinity_eV": 2.95, "ionisation_energy_hse06_eV": 7.74, "electron_affinity_hse06_eV": 2.6, "gap_at_face_eV": 3.26, "filled_surface_states_above_valence_top_eV": 0.35, "empty_surface_states_below_conduction_bottom_eV": 0.5, "tensile_surface_stress_averaged_over_directions_N_per_m": 0.2, "outer_atoms_move_out_from_slab_middle_A": {"Ga": -0.32}}, "structure": {"origin_choice": 2, "cell": {"a": 8.339}, "sites": [["Mg", "8a", 0.125, 0.125, 0.125], ["Ga", "16d", 0.5, 0.5, 0.5], ["O", "32e", 0.2613, 0.2613, 0.2613]], "relaxed_in": "r²SCAN", "starting_structure": "a calculated one from the Open Quantum Materials Database", "slab": {"atoms": 168, "thickness_A": 17.7, "surface_cell": {"a": 8.34, "b": 11.79, "gamma": 90.0}}}, "ground_state": {"method": "r²SCAN", "program": "dft", "energy_above_hull_meV_per_atom": 20, "magnetic_order": "none"}, "notes_on_the_results": {"notes": ["Relaxing forms new Mg–O bonds of 1.92 Å in place of severed ones.", "It moves O atoms by up to 2.9 Å, so the values are of a face that has rearranged, and may no longer end as it was cut.", "Another cut of this face gives 1.77 J/m².", "The remaining notes are on the crystal's structure and ground state.", "The crystal lies 20 meV per atom above another structure of this formula, one from OQMD in space group P4_122."]}, "run_times": {"this_property": ["The learned potential PET-OMat, first guess at the structure, which DFT may not use (14 atoms): 9 s on 4 vCPUs (AMD EPYC).", "The learned potential PET-OMat, screening and relaxations of candidate slabs, 4 runs (at most 128 atoms): from 64 s (1 face) to 4.8 min (8 faces) on 16 vCPUs, summing to 12 min.", "r²SCAN single point, 16 runs: from 15 s (56 atoms, 12 k-points, cell with vacuum) to 7.0 min (126 atoms, 50 k-points, cell with vacuum) on 16 vCPUs, summing to 28 min.", "r²SCAN single point, 7 runs: from 13 s (14 atoms, 104 k-points) to 3.2 min (14 atoms, 1,560 k-points) on 4 vCPUs (Intel Xeon), summing to 5.5 min.", "r²SCAN relaxation in a fixed cell, 6 runs (cell with vacuum): from 31 s (56 atoms, 6 k-points, 5 steps) to 62 s (84 atoms, 6 k-points, 5 steps) on 16 vCPUs, summing to 4.9 min.", "r²SCAN single point with band energies, 3 runs (cell with vacuum): from 1.9 min (84 atoms, 12 k-points, bands at 22 k-points) to 6.2 min (140 atoms, 8 k-points, bands at 22 k-points) on 16 vCPUs (Intel Xeon), summing to 11 min.", "r²SCAN single point with band energies (14 atoms, 4×4×4 k-mesh, bands at 1 k-point): 9 s on 4 vCPUs (Intel Xeon).", "HSE06 single point with band energies (14 atoms, 4×4×4 k-mesh, bands at 2 k-points): 13 s on 16 vCPUs (AMD EPYC).", "HSE06 single point, 3 runs (cell with vacuum): from 60 s (56 atoms, 6 k-points) to 5.0 min (112 atoms, 4 k-points) on 16 vCPUs, summing to 9.5 min.", "Together these used 18 vCPU-hours.", "These runs were for 5 cuts of its faces together."]}}